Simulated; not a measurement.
{"material": "amorphous Ge₀.₉Dy₀.₁O₁.₉₅ on 4H-SiC", "family": "amorphous insulators on GaN and silicon carbide", "design": {"channel": "4H-SiC", "host": "Ge", "guest": "Dy", "share": 0.1, "nitrogen": 0}, "what": "one cell of amorphous Ge₀.₉Dy₀.₁O₁.₉₅", "formula": "Dy4Ge34O74", "method": "Quenched from the melt with the learned potential PET-MAD, which also gave the vibrations, and relaxed with its cell in r²SCAN (our DFT code). The gap with vibrations is from one snapshot, so its difference from the gap at rest is noisy. A gap is at Γ. It passes over one filled level for every 20 anions, and up to as many empty ones that are spread over fewer than ten atoms. The optical permittivity is from r²SCAN in VASP.", "check_against_measurements": {"summary": "Barriers for holes were compared with 18 photoemission values from three groups, mostly of simple oxides on GaN. A change of insulator within one group's values was 0.63 eV off, against 1.03 eV for predicting no change, but among the metal oxides alone it was hardly better than predicting no change. Barriers for electrons failed the same check (1.6 eV off, no better than no change), and oxynitrides, the interface's own dipole and the other properties are unchecked.", "properties": {"barrier for holes": {"bar": "missed, with an error in a change of 0.63 eV, where 0.5 was allowed and predicting no change gives 1.03", "least_change_taken_as_resolved": "0.65 eV"}}, "failed": {"barrier for electrons": "an error in a change of 1.63 eV, against a bar of 0.50 and 1.60 for predicting no change"}}, "known_limit": "Against 12 measured cases on GaN and SiC, ten of this method's conduction edges were within about 0.8 eV, as often high as low. MgO's was about 3 eV too low, and that of an oxide of Al and Ti 1.5 eV too high. So a change in the barrier for electrons between insulators was no better than predicting none. Where our DFT code holds a lanthanide's 4f shell in the core, it uses pslibrary's PAW files with an added f projector. That projector was set by agreement with VASP, so a repeat in VASP isn't wholly independent.", "caveats": ["The learned potential treated Dy as Y. DFT has Dy with its 4f shell in the core, so the edges leave out any 4f levels.", "By our own rule, a cell is partly crystallised if its cations' strongest Bragg peak is over half a perfect crystal's. Glassy ones have 0.15 to 0.4 of it, and some lie between.", "The hybrid's gaps of these glasses can miss those of real films by about 2 eV either way. Silica's is 9.9 eV against a measured 8.9 (Afanas'ev and Stesmans, 2000), and MgO's barriers on GaN are 2.3 eV for holes and 0.1 for electrons, against a measured 1.2 and 2.8 (Supardan and colleagues, 2019)."], "quench_ps": 14.4, "partly_crystallised": false, "density_g_cm3": 4.036, "optical_permittivity_zz": 2.7, "gap_ev": {"r2scan": 3.503, "hse06": 4.658, "dielectric_dependent_pbe0": 6.657, "dielectric_dependent_pbe0_with_vibrations": 6.213}, "cations": {"Dy": {"anions_around": 6.25, "median_bond_angstrom": 2.347}, "Ge": {"anions_around": 4.147, "median_bond_angstrom": 1.756}}, "largest_force_left_ev_angstrom": 0.044, "structure_from_learned_potential": {"lattice_angstrom": [[12.157, 0.0, 0.0], [0.0, 12.157, 0.0], [0.0, 0.0, 12.157]], "sites_fractional": [["Ge", 0.1548, 0.3295, 0.0716], ["Dy", 0.7296, 0.7476, 0.902], ["O", 0.5772, 0.8071, 0.9367], ["Ge", 0.8285, 0.1276, 0.3722], ["O", 0.0023, 0.01, 0.0146], ["O", 0.4813, 0.8531, 0.6682], ["O", 0.2722, 0.3053, 0.1544], ["Ge", 0.9774, 0.9531, 0.3723], ["Ge", 0.464, 0.1758, 0.5299], ["O", 0.2585, 0.2156, 0.7225], ["Ge", 0.5336, 0.7233, 0.6695], ["O", 0.128, 0.6345, 0.7929], ["O", 0.2744, 0.4792, 0.7924], ["O", 0.3854, 0.1541, 0.261], ["O", 0.0697, 0.4243, 0.144], ["O", 0.2096, 0.7511, 0.45], ["O", 0.1643, 0.2342, 0.3295], ["O", 0.2409, 0.8369, 0.7933], ["O", 0.5514, 0.6765, 0.5345], ["Ge", 0.6176, 0.2354, 0.988], ["O", 0.3249, 0.1566, 0.496], ["O", 0.5159, 0.0567, 0.5915], ["O", 0.0365, 0.46, 0.8751], ["Ge", 0.9365, 0.4687, 0.1273], ["O", 0.184, 0.608, 0.0093], ["Ge", 0.9518, 0.4793, 0.7622], ["O", 0.1461, 0.0266, 0.8601], ["O", 0.3955, 0.0199, 0.8028], ["O", 0.8357, 0.984, 0.3885], ["O", 0.6307, 0.3984, 0.5324], ["O", 0.7871, 0.6077, 0.5398], ["Ge", 0.7387, 0.2951, 0.2037], ["Ge", 0.4921, 0.6727, 0.4041], ["Ge", 0.2445, 0.7135, 0.0818], ["O", 0.6544, 0.4885, 0.7188], ["O", 0.3871, 0.5776, 0.3801], ["Ge", 0.6507, 0.7274, 0.2005], ["Ge", 0.9474, 0.8969, 0.9524], ["O", 0.97, 0.8064, 0.4184], ["Dy", 0.8654, 0.6578, 0.3945], ["Ge", 0.1145, 0.7724, 0.7701], ["O", 0.4785, 0.233, 0.9602], ["O", 0.7006, 0.3686, 0.321], ["O", 0.1967, 0.4496, 0.4894], ["O", 0.4418, 0.6485, 0.7505], ["O", 0.9002, 0.5758, 0.2267], ["Ge", 0.6605, 0.2963, 0.4397], ["O", 0.4771, 0.4119, 0.7776], ["O", 0.4216, 0.7922, 0.3664], ["Ge", 0.3007, 0.26, 0.2939], ["Ge", 0.2559, 0.9807, 0.7799], ["O", 0.9927, 0.3592, 0.4405], ["O", 0.6208, 0.2769, 0.1256], ["O", 0.2597, 0.1773, 0.9628], ["Ge", 0.2832, 0.7781, 0.3278], ["Ge", 0.3333, 0.4688, 0.4583], ["O", 0.3771, 0.7346, 0.0308], ["Ge", 0.5055, 0.9863, 0.7142], ["Ge", 0.7742, 0.2752, 0.7987], ["O", 0.8534, 0.5902, 0.7695], ["Ge", 0.4801, 0.8373, 0.0373], ["O", 0.0156, 0.941, 0.2339], ["O", 0.636, 0.985, 0.7739], ["O", 0.8091, 0.9226, 0.8943], ["O", 0.2453, 0.9067, 0.2763], ["O", 0.0168, 0.5908, 0.4362], ["O", 0.8745, 0.3584, 0.7455], ["O", 0.0299, 0.4829, 0.6435], ["O", 0.1479, 0.8238, 0.0758], ["O", 0.7159, 0.3199, 0.9238], ["Ge", 0.2282, 0.1457, 0.6051], ["Ge", 0.0557, 0.4755, 0.5035], ["O", 0.5534, 0.2019, 0.42], ["O", 0.9745, 0.1348, 0.3732], ["O", 0.0628, 0.2239, 0.0315], ["O", 0.6658, 0.0969, 0.9799], ["O", 0.1008, 0.1923, 0.5592], ["Ge", 0.8517, 0.6728, 0.1188], ["O", 0.8237, 0.139, 0.8125], ["Ge", 0.1674, 0.5273, 0.8887], ["Dy", 0.3361, 0.2964, 0.8517], ["O", 0.4009, 0.4975, 0.582], ["Ge", 0.1312, 0.1017, 0.9852], ["O", 0.226, 0.0047, 0.641], ["Ge", 0.3931, 0.5171, 0.7234], ["O", 0.6707, 0.7093, 0.724], ["O", 0.8444, 0.3602, 0.1334], ["O", 0.0884, 0.9629, 0.467], ["O", 0.0655, 0.7838, 0.6341], ["Ge", 0.5783, 0.3677, 0.6687], ["O", 0.7735, 0.2094, 0.4749], ["O", 0.254, 0.6821, 0.2236], ["Ge", 0.7442, 0.5864, 0.6699], ["O", 0.9041, 0.5684, 0.0254], ["O", 0.8792, 0.788, 0.0293], ["O", 0.6085, 0.6526, 0.3174], ["O", 0.7048, 0.6602, 0.0775], ["Ge", 0.0946, 0.8201, 0.5012], ["O", 0.3704, 0.3558, 0.3784], ["O", 0.464, 0.2822, 0.6246], ["Dy", 0.3783, 0.1251, 0.0875], ["O", 0.0004, 0.8239, 0.8425], ["O", 0.5536, 0.8222, 0.1655], ["Ge", 0.1467, 0.9311, 0.1743], ["O", 0.7912, 0.7542, 0.2386], ["O", 0.4251, 0.9644, 0.044], ["O", 0.6592, 0.2561, 0.7156], ["Ge", 0.7308, 0.0424, 0.8644], ["O", 0.218, 0.3992, 0.9614], ["O", 0.1962, 0.0487, 0.1099], ["Ge", 0.0646, 0.2356, 0.4291], ["O", 0.7798, 0.1621, 0.2426]]}, "structure_after_r2scan": {"lattice_angstrom": [[11.91, -0.117, 0.17], [-0.117, 12.215, -0.238], [0.17, -0.238, 12.179]], "sites_fractional": [["Ge", 0.158, 0.336, 0.0755], ["Dy", 0.742, 0.7393, 0.9013], ["O", 0.5866, 0.8017, 0.9328], ["Ge", 0.8266, 0.1257, 0.3626], ["O", 0.9988, 0.0135, 0.0255], ["O", 0.4757, 0.8496, 0.6838], ["O", 0.2768, 0.3231, 0.1561], ["Ge", 0.9736, 0.9513, 0.3751], ["Ge", 0.4587, 0.1639, 0.5366], ["O", 0.2393, 0.2054, 0.7282], ["Ge", 0.5333, 0.7233, 0.6745], ["O", 0.1359, 0.6372, 0.7989], ["O", 0.2671, 0.4709, 0.785], ["O", 0.3881, 0.1589, 0.2473], ["O", 0.0704, 0.4327, 0.1469], ["O", 0.2056, 0.7636, 0.4504], ["O", 0.1677, 0.236, 0.328], ["O", 0.2434, 0.8438, 0.7935], ["O", 0.5518, 0.6817, 0.5359], ["Ge", 0.6221, 0.2401, 0.9817], ["O", 0.3181, 0.1504, 0.4999], ["O", 0.5102, 0.0414, 0.584], ["O", 0.0337, 0.4611, 0.8712], ["Ge", 0.9362, 0.4752, 0.1273], ["O", 0.1855, 0.6031, 0.0135], ["Ge", 0.9535, 0.4824, 0.7582], ["O", 0.1381, 0.028, 0.8655], ["O", 0.3921, 0.0335, 0.7977], ["O", 0.8289, 0.9835, 0.3802], ["O", 0.6229, 0.3898, 0.5378], ["O", 0.7884, 0.5965, 0.5404], ["Ge", 0.7375, 0.2941, 0.202], ["Ge", 0.4905, 0.6794, 0.4078], ["Ge", 0.2491, 0.7113, 0.0837], ["O", 0.6613, 0.4792, 0.7244], ["O", 0.383, 0.5831, 0.3865], ["Ge", 0.6511, 0.7346, 0.2017], ["Ge", 0.947, 0.9008, 0.9565], ["O", 0.9625, 0.8101, 0.4299], ["Dy", 0.861, 0.6592, 0.3961], ["Ge", 0.1176, 0.7718, 0.7728], ["O", 0.4818, 0.2361, 0.9512], ["O", 0.6931, 0.3638, 0.3228], ["O", 0.1936, 0.4477, 0.48], ["O", 0.4364, 0.6452, 0.7493], ["O", 0.8943, 0.5811, 0.2271], ["Ge", 0.6541, 0.2903, 0.4393], ["O", 0.4749, 0.4135, 0.7795], ["O", 0.4239, 0.7982, 0.3724], ["Ge", 0.3056, 0.2657, 0.2856], ["Ge", 0.2502, 0.9873, 0.7793], ["O", 0.9871, 0.3562, 0.442], ["O", 0.6198, 0.2756, 0.1223], ["O", 0.2624, 0.1768, 0.9656], ["Ge", 0.2845, 0.787, 0.3294], ["Ge", 0.3348, 0.4681, 0.4563], ["O", 0.386, 0.7259, 0.0321], ["Ge", 0.506, 0.987, 0.7132], ["Ge", 0.7829, 0.2722, 0.7928], ["O", 0.8529, 0.5917, 0.7731], ["Ge", 0.4871, 0.8336, 0.0346], ["O", 0.0212, 0.9277, 0.2393], ["O", 0.6409, 0.9891, 0.7649], ["O", 0.8096, 0.923, 0.8949], ["O", 0.2566, 0.9137, 0.2752], ["O", 0.0134, 0.5879, 0.4268], ["O", 0.8812, 0.3573, 0.7331], ["O", 0.0303, 0.5001, 0.6379], ["O", 0.1574, 0.8235, 0.0753], ["O", 0.7265, 0.3223, 0.9203], ["Ge", 0.2138, 0.1394, 0.6053], ["Ge", 0.051, 0.4782, 0.497], ["O", 0.5451, 0.1937, 0.4229], ["O", 0.9755, 0.1318, 0.3672], ["O", 0.0639, 0.2259, 0.0445], ["O", 0.666, 0.1011, 0.9743], ["O", 0.0912, 0.1938, 0.5578], ["Ge", 0.8542, 0.6787, 0.1211], ["O", 0.8323, 0.1376, 0.8072], ["Ge", 0.1676, 0.5258, 0.889], ["Dy", 0.3349, 0.2903, 0.8458], ["O", 0.403, 0.4836, 0.5809], ["Ge", 0.1298, 0.1033, 0.994], ["O", 0.2125, 0.9998, 0.6416], ["Ge", 0.3912, 0.5122, 0.7211], ["O", 0.6712, 0.7043, 0.7253], ["O", 0.8418, 0.3656, 0.1314], ["O", 0.0816, 0.97, 0.4727], ["O", 0.0653, 0.7822, 0.6389], ["Ge", 0.5789, 0.359, 0.6755], ["O", 0.7697, 0.2073, 0.4685], ["O", 0.2541, 0.6873, 0.2258], ["Ge", 0.7448, 0.5806, 0.6714], ["O", 0.9113, 0.5739, 0.0271], ["O", 0.8799, 0.7927, 0.0325], ["O", 0.6079, 0.6592, 0.3168], ["O", 0.7063, 0.6618, 0.0794], ["Ge", 0.0901, 0.8303, 0.5098], ["O", 0.3791, 0.357, 0.3748], ["O", 0.462, 0.2629, 0.6435], ["Dy", 0.3886, 0.121, 0.0757], ["O", 0.9987, 0.8208, 0.847], ["O", 0.5566, 0.8288, 0.1648], ["Ge", 0.1552, 0.9311, 0.1763], ["O", 0.7934, 0.7621, 0.2413], ["O", 0.4278, 0.9579, 0.0343], ["O", 0.6628, 0.2503, 0.7164], ["Ge", 0.7358, 0.0414, 0.8602], ["O", 0.216, 0.3968, 0.9576], ["O", 0.1998, 0.0495, 0.1119], ["Ge", 0.0637, 0.2359, 0.4277], ["O", 0.7823, 0.1629, 0.2346]]}, "run_times": ["r²SCAN and HSE06 on the channel's crystal in our DFT code (8 atoms): 8 s on 16 vCPUs (Intel Xeon).", "melt, quench and vibrations of the glass with PET-MAD, 6 runs (112 atoms): 1,043 to 1,981 s each on 4 vCPUs (AMD EPYC, Intel Xeon).", "r²SCAN relaxation of the glass in our DFT code, 6 runs (112 atoms): 235 to 755 s each on 16 vCPUs (Intel Xeon).", "levels of the glass in our DFT code, once with HSE06 and twice with dielectric-dependent PBE0, 6 runs (112 atoms): 383 to 974 s each on 16 vCPUs (AMD EPYC, Intel Xeon).", "melt and quench of the insulator on the channel with PET-MAD, 10 runs (286 atoms): 770 to 3,437 s each on 16 vCPUs (AMD EPYC, Intel Xeon).", "r²SCAN relaxation of the stack in our DFT code, 10 runs (382 atoms): 250 to 632 s each on 16 vCPUs (AMD EPYC, Intel Xeon)."]}